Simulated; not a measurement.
{"formula": "K3Ac2NpSe6", "space_group": "C2/m", "property": "Mössbauer parameters", "of": {"nucleus": "237Np"}, "method": {"name": "r²SCAN+rVV10", "program": "dft", "known_error": "In our tests its isomer shifts missed 6 measured ones by 6 mm/s on average, of a range of 92."}, "notes": ["The parameters are for atoms at rest. They are calculated with harder PAW data than usual. Velocities are for the γ ray of 59.54 keV. The coupling is eQVzz, for the ground level's tabulated quadrupole moment Q of +3886 mb (Stone, IAEA, INDC(NDS)-0833, 2021).", "The isomer shift is against NpAl₂, from the density at the nucleus by a straight line that is fitted to the measured shifts of 6 sites. So few sites, of which only one is in a metal, make the known error itself unsure. The one of Np(VI) was missed by 16 mm/s when it was left out of the fit. We haven't compared this nucleus's calculated couplings with measured ones.", "Spin–orbit coupling is left out, which can move the gradients at and beside Np. In our tests it moved some heavy elements' by next to nothing, and Bi's in Bi₂Se₃ by over half.", "The gradients are those of the magnetic state, whose order, uneven filling of the orbitals or slight distortion can give a site a gradient or an asymmetry that the structure's symmetry forbids.", "The remaining notes are on the crystal's structure and ground state.", "A partly filled 5f shell has several states in r²SCAN, and a calculation can end in one that is up to 0.1 eV per atom above the lowest, with another gap and another ranking of the magnetic orders.", "The ground state's moments on neptunium are the spins alone, without the orbital moments that spin–orbit coupling brings. The real moments on neptunium, and their order, may be quite different, or they may vanish.", "r²SCAN puts the filled 5f levels of neptunium too high and the empty ones too low, so the real gap may be much wider than r²SCAN's.", "With spin–orbit coupling a gap in r²SCAN+rVV10 is usually too narrow, so it needn't be nearer the real one than the gap without.", "r²SCAN+rVV10 can choose the wrong magnetic order, or give one to a crystal that really has none."], "caution": "The crystal's structure or ground state is in some doubt; see the notes after the results.", "values": {"sites": {"Np": {"isomer_shift_mm_per_s": 26, "quadrupole_coupling_mm_per_s": null}}}, "structure": {"cell": {"a": 7.748, "b": 13.42, "c": 7.997, "beta": 108.92}, "sites": [["K", "2a", 0, 0, 0], ["K", "4g", 0, 0.3321, 0], ["Ac", "4h", 0, 0.1668, 0.5], ["Np", "2d", 0, 0.5, 0.5], ["Se", "4i", 0.2522, 0, 0.7184], ["Se", "8j", 0.2335, 0.3392, 0.7192]], "relaxed_in": "r²SCAN+rVV10", "starting_structure": "a calculated one from the Alexandria database"}, "ground_state": {"method": "r²SCAN+rVV10", "program": "dft", "energy_above_hull_meV_per_atom": 6, "magnetic_order": "antiferromagnetic"}, "notes_on_the_results": {"notes": ["At Np the calculation gives a quadrupole coupling eQVzz of +13.04 mm/s, from Vzz = +6.66 at 65° to its shortest bond (to Se) and η = 0.18, with Vzz in 10²¹ V/m².", "No quadrupole coupling is given as a value, since the f shell may be partly filled, and this calculation can't be relied on for which of its orbitals are filled.", "No hyperfine field is given, since at Np it usually comes mostly from the 5f electrons' orbital moment, which needs spin–orbit coupling.", "The remaining notes are on the crystal's structure and ground state.", "The ground state's band edges weren't searched for again with spin–orbit coupling, so its gap with that may be too wide."]}, "run_times": {"this_property": ["r²SCAN+rVV10 single point with electric field gradients (24 atoms, 54 k-points, spin-polarised, 800 eV cutoff): 17 min on 32 vCPUs (Intel Xeon)."]}}